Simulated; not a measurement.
{"material": "amorphous Si₀.₉Al₀.₁O₀.₇₈N₀.₇₈ on 4H-SiC", "family": "amorphous insulators on GaN and silicon carbide", "design": {"channel": "4H-SiC", "host": "Si", "guest": "Al", "share": 0.1, "nitrogen": 0.5}, "what": "one cell of amorphous Si₀.₉Al₀.₁O₀.₇₈N₀.₇₈", "formula": "Al5N39O39Si45", "method": "Quenched from the melt with the learned potential PET-MAD, which also gave the vibrations, and relaxed with its cell in r²SCAN (our DFT code). The gap with vibrations is from one snapshot, so its difference from the gap at rest is noisy. A gap is at Γ. It passes over one filled level for every 20 anions, and up to as many empty ones that are spread over fewer than ten atoms. The optical permittivity is from r²SCAN in VASP.", "check_against_measurements": {"summary": "Barriers for holes were compared with 18 photoemission values from three groups, mostly of simple oxides on GaN. A change of insulator within one group's values was 0.63 eV off, against 1.03 eV for predicting no change, but among the metal oxides alone it was hardly better than predicting no change. Barriers for electrons failed the same check (1.6 eV off, no better than no change), and oxynitrides, the interface's own dipole and the other properties are unchecked.", "properties": {"barrier for holes": {"bar": "missed, with an error in a change of 0.63 eV, where 0.5 was allowed and predicting no change gives 1.03", "least_change_taken_as_resolved": "0.65 eV"}}, "failed": {"barrier for electrons": "an error in a change of 1.63 eV, against a bar of 0.50 and 1.60 for predicting no change"}}, "known_limit": "Against 12 measured cases on GaN and SiC, ten of this method's conduction edges were within about 0.8 eV, as often high as low. MgO's was about 3 eV too low, and that of an oxide of Al and Ti 1.5 eV too high. So a change in the barrier for electrons between insulators was no better than predicting none.", "caveats": ["By our own rule, a cell is partly crystallised if its cations' strongest Bragg peak is over half a perfect crystal's. Glassy ones have 0.15 to 0.4 of it, and some lie between.", "The hybrid's gaps of these glasses can miss those of real films by about 2 eV either way. Silica's is 9.9 eV against a measured 8.9 (Afanas'ev and Stesmans, 2000), and MgO's barriers on GaN are 2.3 eV for holes and 0.1 for electrons, against a measured 1.2 and 2.8 (Supardan and colleagues, 2019)."], "quench_ps": 13.8, "partly_crystallised": false, "density_g_cm3": 2.569, "optical_permittivity_zz": 2.938, "gap_ev": {"r2scan": 4.184, "hse06": 5.108, "dielectric_dependent_pbe0": 6.691, "dielectric_dependent_pbe0_with_vibrations": 6.295}, "cations": {"Al": {"anions_around": 4.2, "median_bond_angstrom": 1.844}, "Si": {"anions_around": 3.889, "median_bond_angstrom": 1.683}}, "largest_force_left_ev_angstrom": 0.056, "structure_from_learned_potential": {"lattice_angstrom": [[11.864, 0.0, 0.0], [0.0, 11.864, 0.0], [0.0, 0.0, 11.864]], "sites_fractional": [["N", 0.2013, 0.8427, 0.5913], ["Si", 0.655, 0.5106, 0.208], ["Si", 0.8484, 0.9916, 0.5463], ["O", 0.3017, 0.5903, 0.2417], ["Si", 0.7857, 0.1312, 0.0769], ["Al", 0.446, 0.4835, 0.733], ["N", 0.6336, 0.0315, 0.71], ["Si", 0.3482, 0.0968, 0.7546], ["N", 0.445, 0.9373, 0.0797], ["O", 0.3269, 0.1958, 0.6582], ["Si", 0.0297, 0.5517, 0.2054], ["O", 0.2993, 0.3127, 0.9446], ["O", 0.6053, 0.2629, 0.2696], ["O", 0.5747, 0.4326, 0.89], ["N", 0.4384, 0.1152, 0.2323], ["N", 0.547, 0.5689, 0.6539], ["Si", 0.8505, 0.1857, 0.4665], ["Si", 0.1886, 0.9528, 0.4964], ["O", 0.1751, 0.3841, 0.7838], ["Al", 0.4953, 0.4426, 0.4108], ["N", 0.2371, 0.6464, 0.4706], ["N", 0.4968, 0.275, 0.056], ["N", 0.5265, 0.4956, 0.2686], ["Si", 0.0845, 0.6158, 0.9819], ["Si", 0.2286, 0.5648, 0.3526], ["N", 0.5052, 0.1391, 0.5435], ["Si", 0.3448, 0.5861, 0.9762], ["Si", 0.0407, 0.0413, 0.3864], ["O", 0.8766, 0.0437, 0.1316], ["N", 0.2004, 0.5286, 0.9942], ["N", 0.4431, 0.1462, 0.8506], ["N", 0.6469, 0.0895, 0.112], ["Si", 0.9768, 0.631, 0.6442], ["O", 0.9397, 0.7502, 0.3093], ["N", 0.0213, 0.6588, 0.1129], ["O", 0.0419, 1.0, 0.8527], ["N", 0.1203, 0.0894, 0.4982], ["O", 0.4306, 0.5669, 0.4445], ["Si", 0.591, 0.9624, 0.0475], ["Si", 0.3936, 0.2156, 0.9665], ["O", 0.3179, 0.1241, 0.0379], ["N", 0.6223, 0.9819, 0.912], ["Si", 0.8826, 0.2815, 0.9634], ["N", 0.3593, 0.7302, 0.9973], ["N", 0.8306, 0.2687, 0.1054], ["O", 0.0484, 0.0867, 0.2598], ["Si", 0.2532, 0.7994, 0.9252], ["Si", 0.3611, 0.0371, 0.1333], ["Si", 0.3641, 0.619, 0.5475], ["O", 0.9781, 0.4036, 0.7322], ["Al", 0.183, 0.4582, 0.646], ["O", 0.7997, 0.2502, 0.3622], ["Si", 0.1543, 0.0293, 0.9307], ["O", 0.6675, 0.242, 0.8433], ["Si", 0.0523, 0.3042, 0.7981], ["N", 0.325, 0.9962, 0.4406], ["O", 0.2318, 0.0818, 0.8291], ["Si", 0.6988, 0.7722, 0.1844], ["O", 0.6991, 0.6371, 0.194], ["O", 0.671, 0.8222, 0.3111], ["N", 0.994, 0.72, 0.5347], ["N", 0.4117, 0.7416, 0.6086], ["Si", 0.9483, 0.8121, 0.4319], ["N", 0.0562, 0.1884, 0.7081], ["Si", 0.0034, 0.059, 0.7391], ["N", 0.0672, 0.9033, 0.4144], ["Si", 0.3284, 0.8416, 0.6702], ["Al", 0.6181, 0.4356, 0.6131], ["O", 0.9878, 0.5576, 0.9045], ["Si", 0.6679, 0.8416, 0.4478], ["Si", 0.4396, 0.2559, 0.5989], ["N", 0.1671, 0.33, 0.5472], ["N", 0.817, 0.8711, 0.4757], ["O", 0.6338, 0.7317, 0.5206], ["N", 0.3534, 0.5169, 0.8511], ["N", 0.7593, 0.109, 0.5427], ["N", 0.627, 0.3859, 0.4665], ["O", 0.4644, 0.7106, 0.1953], ["N", 0.6121, 0.8211, 0.0819], ["O", 0.8771, 0.5908, 0.7227], ["N", 0.0178, 0.2838, 0.9279], ["O", 0.2905, 0.8136, 0.7968], ["N", 0.6015, 0.7865, 0.7498], ["O", 0.2217, 0.9204, 0.9779], ["Si", 0.6269, 0.067, 0.5743], ["Si", 0.1433, 0.7097, 0.5574], ["N", 0.436, 0.5198, 0.0647], ["Si", 0.5595, 0.7092, 0.6403], ["Si", 0.26, 0.3188, 0.4371], ["Si", 0.0832, 0.2149, 0.5664], ["O", 0.8258, 0.8011, 0.1366], ["N", 0.9336, 0.9822, 0.6532], ["O", 0.0913, 0.0766, 0.0434], ["Si", 0.689, 0.3338, 0.3538], ["Si", 0.6901, 0.3721, 0.8325], ["O", 0.1338, 0.7307, 0.9264], ["O", 0.8284, 0.1502, 0.9454], ["O", 0.3941, 0.3281, 0.4778], ["O", 0.2614, 0.0126, 0.226], ["N", 0.3805, 0.9773, 0.6658], ["O", 0.9572, 0.2511, 0.5162], ["N", 0.1126, 0.6008, 0.6585], ["O", 0.6502, 0.4506, 0.0852], ["O", 0.9088, 0.064, 0.4226], ["Si", 0.5478, 0.1892, 0.1708], ["Si", 0.4409, 0.0057, 0.5302], ["O", 0.7266, 0.4181, 0.71], ["N", 0.818, 0.4013, 0.9005], ["Si", 0.9542, 0.7775, 0.1732], ["N", 0.9792, 0.4297, 0.1846], ["Si", 0.4317, 0.5763, 0.1996], ["O", 0.2463, 0.4297, 0.3622], ["Si", 0.2501, 0.4288, 0.8964], ["Si", 0.9059, 0.4846, 0.8197], ["Si", 0.465, 0.7936, 0.0866], ["Al", 0.5964, 0.119, 0.8341], ["N", 0.5785, 0.9501, 0.4947], ["N", 0.5012, 0.3498, 0.6777], ["O", 0.2604, 0.2064, 0.3587], ["O", 0.3216, 0.5124, 0.6303], ["O", 0.0968, 0.581, 0.3166], ["Si", 0.3261, 0.0899, 0.3243], ["N", 0.7569, 0.4339, 0.2741], ["Si", 0.5339, 0.4165, 0.0229], ["O", 0.0287, 0.8889, 0.1495], ["Si", 0.6228, 0.9135, 0.7875], ["Si", 0.0121, 0.0252, 0.141], ["Si", 0.8564, 0.3736, 0.1934]]}, "structure_after_r2scan": {"lattice_angstrom": [[11.86, -0.051, 0.396], [-0.051, 11.729, -0.227], [0.396, -0.227, 11.954]], "sites_fractional": [["N", 0.1939, 0.8501, 0.5972], ["Si", 0.6587, 0.5089, 0.2045], ["Si", 0.8378, 0.9984, 0.5546], ["O", 0.3035, 0.5867, 0.2448], ["Si", 0.7911, 0.1287, 0.0715], ["Al", 0.4344, 0.4907, 0.7205], ["N", 0.6267, 0.0269, 0.7006], ["Si", 0.3474, 0.1015, 0.7568], ["N", 0.4492, 0.9364, 0.0761], ["O", 0.3218, 0.1995, 0.666], ["Si", 0.0368, 0.5471, 0.2085], ["O", 0.304, 0.3116, 0.9523], ["O", 0.615, 0.2597, 0.264], ["O", 0.5851, 0.426, 0.8904], ["N", 0.4412, 0.116, 0.2321], ["N", 0.5429, 0.5676, 0.6396], ["Si", 0.8491, 0.1911, 0.4666], ["Si", 0.1839, 0.9547, 0.4987], ["O", 0.1895, 0.3799, 0.7895], ["Al", 0.4978, 0.4465, 0.4123], ["N", 0.2284, 0.6499, 0.4725], ["N", 0.5011, 0.2726, 0.0566], ["N", 0.5275, 0.4966, 0.2677], ["Si", 0.0907, 0.6119, 0.9892], ["Si", 0.2258, 0.5626, 0.3559], ["N", 0.5002, 0.1412, 0.5411], ["Si", 0.3511, 0.5837, 0.9823], ["Si", 0.0414, 0.0388, 0.3879], ["O", 0.8757, 0.0465, 0.134], ["N", 0.2033, 0.5243, 0.0043], ["N", 0.4438, 0.1452, 0.8494], ["N", 0.6506, 0.0873, 0.1029], ["Si", 0.9661, 0.6387, 0.652], ["O", 0.9328, 0.7503, 0.3133], ["N", 0.025, 0.6548, 0.1211], ["O", 0.0427, 0.9925, 0.847], ["N", 0.116, 0.0907, 0.498], ["O", 0.4177, 0.5643, 0.4412], ["Si", 0.5961, 0.9602, 0.0387], ["Si", 0.3964, 0.2146, 0.9717], ["O", 0.3214, 0.1247, 0.0469], ["N", 0.6237, 0.9769, 0.9015], ["Si", 0.8852, 0.2793, 0.9567], ["N", 0.3635, 0.7312, 0.9989], ["N", 0.8303, 0.2697, 0.0979], ["O", 0.047, 0.0854, 0.2631], ["Si", 0.2602, 0.7974, 0.9268], ["Si", 0.3635, 0.0374, 0.1349], ["Si", 0.35, 0.6228, 0.5448], ["O", 0.0066, 0.4107, 0.7342], ["Al", 0.1652, 0.4642, 0.6592], ["O", 0.8074, 0.2553, 0.3623], ["Si", 0.1487, 0.0253, 0.9275], ["O", 0.6791, 0.2325, 0.835], ["Si", 0.066, 0.3021, 0.8019], ["N", 0.3233, 0.9967, 0.4422], ["O", 0.2293, 0.0904, 0.836], ["Si", 0.7017, 0.7736, 0.1771], ["O", 0.6989, 0.6375, 0.1865], ["O", 0.6763, 0.8293, 0.304], ["N", 0.9839, 0.723, 0.5406], ["N", 0.4067, 0.7443, 0.601], ["Si", 0.9431, 0.8121, 0.4373], ["N", 0.0532, 0.1857, 0.7108], ["Si", 0.9944, 0.0573, 0.745], ["N", 0.0658, 0.9005, 0.4187], ["Si", 0.3221, 0.8451, 0.669], ["Al", 0.6171, 0.4316, 0.6117], ["O", 0.994, 0.5573, 0.9123], ["Si", 0.6671, 0.8437, 0.4406], ["Si", 0.4328, 0.2595, 0.5993], ["N", 0.1618, 0.3334, 0.5556], ["N", 0.8104, 0.8748, 0.48], ["O", 0.6267, 0.7287, 0.5021], ["N", 0.3595, 0.5163, 0.855], ["N", 0.7521, 0.1185, 0.5438], ["N", 0.6247, 0.3862, 0.4624], ["O", 0.4633, 0.7142, 0.1947], ["N", 0.618, 0.8208, 0.0779], ["O", 0.875, 0.5854, 0.7383], ["N", 0.0232, 0.2901, 0.931], ["O", 0.2951, 0.8092, 0.7961], ["N", 0.6008, 0.7811, 0.734], ["O", 0.2212, 0.9226, 0.9739], ["Si", 0.6193, 0.07, 0.5697], ["Si", 0.1333, 0.7168, 0.5623], ["N", 0.4432, 0.5205, 0.0648], ["Si", 0.5535, 0.7079, 0.6249], ["Si", 0.2584, 0.3217, 0.4442], ["Si", 0.0758, 0.217, 0.5697], ["O", 0.8329, 0.7987, 0.1329], ["N", 0.9166, 0.9894, 0.6604], ["O", 0.0854, 0.0775, 0.042], ["Si", 0.6932, 0.3334, 0.3491], ["Si", 0.6972, 0.3652, 0.8228], ["O", 0.1423, 0.7253, 0.9325], ["O", 0.8395, 0.1423, 0.9387], ["O", 0.3908, 0.3315, 0.4825], ["O", 0.2644, 0.0091, 0.232], ["N", 0.3756, 0.9807, 0.6643], ["O", 0.9525, 0.2545, 0.5232], ["N", 0.1016, 0.6137, 0.6647], ["O", 0.6568, 0.4458, 0.0821], ["O", 0.9088, 0.0647, 0.4279], ["Si", 0.5521, 0.1892, 0.167], ["Si", 0.4367, 0.0056, 0.5268], ["O", 0.7257, 0.4075, 0.6979], ["N", 0.8244, 0.3929, 0.8869], ["Si", 0.9546, 0.7755, 0.1786], ["N", 0.9892, 0.4216, 0.1854], ["Si", 0.4357, 0.5765, 0.2015], ["O", 0.2421, 0.427, 0.3666], ["Si", 0.2573, 0.4246, 0.9021], ["Si", 0.9189, 0.4848, 0.8254], ["Si", 0.469, 0.7929, 0.0859], ["Al", 0.5966, 0.1153, 0.8298], ["N", 0.5748, 0.9518, 0.4883], ["N", 0.4948, 0.3524, 0.6781], ["O", 0.2623, 0.2062, 0.3651], ["O", 0.3079, 0.522, 0.6353], ["O", 0.0965, 0.5792, 0.3198], ["Si", 0.329, 0.0886, 0.3281], ["N", 0.759, 0.437, 0.2692], ["Si", 0.5422, 0.4139, 0.0218], ["O", 0.0289, 0.8892, 0.1542], ["Si", 0.6186, 0.9096, 0.7755], ["Si", 0.0097, 0.0257, 0.1449], ["Si", 0.8627, 0.3726, 0.1887]]}, "run_times": ["r²SCAN and HSE06 on the channel's crystal in our DFT code (8 atoms): 8 s on 16 vCPUs (Intel Xeon).", "melt, quench and vibrations of the glass with PET-MAD, 6 runs (128 atoms): 2,176 to 3,354 s each on 4 vCPUs (AMD EPYC).", "r²SCAN relaxation of the glass in our DFT code, 6 runs (128 atoms): 141 to 323 s each on 16 vCPUs (Intel Xeon).", "levels of the glass in our DFT code, once with HSE06 and twice with dielectric-dependent PBE0, 6 runs (128 atoms): 265 to 355 s each on 16 vCPUs (Intel Xeon).", "melt and quench of the insulator on the channel with PET-MAD, 10 runs (303 atoms): 710 to 3,395 s each on 16 vCPUs (AMD EPYC, Intel Xeon).", "r²SCAN relaxation of the stack in our DFT code, 10 runs (399 atoms): 198 to 511 s each on 16 vCPUs (Intel Xeon)."]}